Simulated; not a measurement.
{"formula": "Ta2VMo", "space_group": "Fm-3m", "property": "relaxed structure and formation energy", "method": {"name": "r²SCAN", "program": "dft", "known_error": "On magnetic metals in our tests, it missed measured formation enthalpies by 0.08 eV per atom and volumes by 2% on average. Its competing phases and elements may have used any of our builds. Put on one zero, their energies agreed within 0.13 meV per atom in nine of ten, but about one magnetic run in fifty ended in another state."}, "notes": ["A learned potential took the relaxation's first steps, and DFT finished it. No distortion of lower symmetry was looked for, except any that an order of spins or orbitals brings, so the crystal may be unstable against one.", "The values with spin–orbit coupling rest on a further run, with no atom moved and the spins started along c. All the others leave it out.", "The hull is built from a list of measured and predicted phases of these elements, in the same method. Most of those were relaxed by a learned potential and then loosely by DFT, which in a few left the potential's cell as it was.", "In our tests the cohesive energies of 22 transition metals missed by 0.4 eV per atom on average, and a compound carries its elements' errors in proportion.", "The states at the Fermi level are averaged over about 0.1 eV.", "The formation energy is relative to bcc Ta, bcc V and bcc Mo.", "Our list of phases has no other structure of this formula, so none was compared.", "r²SCAN can give a metal moments that are too large, or that the real one lacks, and can choose the wrong order."], "caution": "Some of these results are doubtful; see the notes after them.", "structure": {"cell": {"a": 6.413}, "sites": [["Ta", "8c", 0.25, 0.25, 0.25], ["V", "4a", 0, 0, 0], ["Mo", "4b", 0.5, 0.5, 0.5]], "relaxed_in": "r²SCAN", "before_relaxation": {"source": "a calculated one from the Alexandria database", "space_group": "Fm-3m", "cell": {"a": 6.412}, "sites": [["Ta", "8c", 0.25, 0.25, 0.25], ["V", "4a", 0, 0, 0], ["Mo", "4b", 0.5, 0.5, 0.5]]}}, "values": {"formation_energy_eV_per_atom": -0.111, "energy_above_hull_meV_per_atom": 58, "cohesive_energy_eV_per_atom": 6.66, "band_gap_eV": 0.0, "states_at_fermi_level_per_eV_per_atom": 0.78, "unenhanced_sommerfeld_coefficient_mJ_per_K2_per_mol_of_atoms": 1.84, "density_g_per_cm3": 12.81, "volume_Å3_per_atom": 16.48, "magnetic_order": "antiferromagnetic", "kind_of_order_is_decided_in_this_method": true, "net_moment_μB_per_formula_unit": 0.0, "formation_energy_with_spin_orbit_eV_per_atom": -0.12, "band_gap_with_spin_orbit_eV": 0.0, "states_at_fermi_level_with_spin_orbit_per_eV_per_atom": 0.76, "dimensions_of_bonding": 3, "is_polar": false, "nearest_neighbours_Å": {"Ta–Mo": 2.78, "Ta–V": 2.78}, "neighbours": {"Ta": "4 V at 2.78 Å, 4 Mo at 2.78 Å and 6 Ta at 3.21 Å", "V": "8 Ta at 2.78 Å and 6 Mo at 3.21 Å", "Mo": "8 Ta at 2.78 Å and 6 V at 3.21 Å"}, "lowest_mixture_of_other_formulas": [{"formula": "Ta2Mo", "space_group": "I4/mmm", "share_of_atoms": 0.5, "formation_energy_eV_per_atom": -0.158, "structure_is_from": "Alexandria"}, {"formula": "Ta2V3Mo", "space_group": "R-3m", "share_of_atoms": 0.5, "formation_energy_eV_per_atom": -0.18, "structure_is_from": "Alexandria"}], "energy_above_that_mixture_meV_per_atom": 58}, "notes_on_the_results": {"notes": ["In its magnetic order, a distortion strains the crystal by up to 0.3%, which is averaged out in the structure that is given."]}, "run_times": {"relaxation_and_ground_state": ["The learned potential PET-OMat, first guess at the structure, which DFT may not use (4 atoms): 8 s on 4 vCPUs (Intel Xeon).", "r²SCAN single point, 7 runs: from 5 s (4 atoms, 5×5×5 k-mesh, spin-polarised) to 42 s (16 atoms, 128 k-points, spin-polarised, light settings) on 4 vCPUs (Intel Xeon), summing to 1.7 min.", "r²SCAN single point (8 atoms, 864 k-points, spin-polarised): 13 s on 16 vCPUs (Intel Xeon).", "r²SCAN relaxation (4 atoms, 8×8×8 k-mesh, spin-polarised, 5 steps): 11 s on 4 vCPUs (Intel Xeon).", "r²SCAN relaxation, 2 runs (spin-polarised): 10 s (4 atoms, 15×15×15 k-mesh, 4 steps) and 18 s (8 atoms, 256 k-points, 5 steps) on 16 vCPUs (Intel Xeon).", "r²SCAN single point with band energies (8 atoms, 864 k-points, bands at 180 k-points, spin-polarised): 19 s on 16 vCPUs (Intel Xeon).", "r²SCAN single point with density of states (8 atoms, 196 k-points, 1,568-point k-mesh for the density of states, spin-polarised): 20 s on 16 vCPUs (Intel Xeon).", "r²SCAN+SOC single point with density of states (8 atoms, 196 k-points, 1,568-point k-mesh for the density of states): 92 s on 16 vCPUs (Intel Xeon).", "Together these used 54 vCPU-minutes."]}}